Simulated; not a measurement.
{"formula": "NaVO2F2", "space_group": "P2_1", "property": "phonon spectrum", "method": {"name": "harmonic phonons by finite displacements in r²SCAN", "program": "The DFT code for the forces and phonopy 4.13 for the dynamical matrices, with our own scripts for the force constants, their interpolation and the sums", "known_error": "In our tests of r²SCAN on insulators without moments, the highest optical frequency at Γ, without any longitudinal shift, was typically 1.3% from the measured one (91 crystals) and the entropy at 298 K 1.2% (62), with nine in ten within about 6 and 4%, but one soft polar mode was 30% too low. Those tests had phonopy's usual interpolation, and not this one, which hasn't been tested against measurement. It's least sure for the softest sound waves, which it can make too stiff or too soft, and so for the displacements, above all in layers, chains or molecules."}, "notes": ["The force constants are from frozen waves at 8 distinct wavevectors, on a superlattice that is at least 7 Å across. One further wave was calculated apart, and the interpolation doesn't use it.", "The LO–TO splitting is from Born charges and ε∞ found by perturbation theory with r²SCAN.", "The optical frequencies at Γ are without the shift of the longitudinal modes.", "On a superlattice under 10 Å across the displacements may be off by 5% or more, since it has few of the long waves on which they rest.", "The sums over the modes are given whether or not the crystal survives to each temperature, and leave out anharmonicity and thermal expansion.", "An instability between the calculated wavevectors could be missed, as could a weak one to a uniform strain.", "The Debye temperature is that of a Debye spectrum with the same mean frequency, and can lie far from the usual one, which rests on the sound waves.", "Wavevectors q are in the reciprocal axes of the conventional cell.", "The remaining notes are on the crystal's structure and ground state.", "In a chromate or an alkali metal's vanadate, the gap in r²SCAN can be too wide, as four were by 15 to 23% in our tests."], "structure": {"cell": {"a": 6.38, "b": 3.532, "c": 7.151, "beta": 109.55}, "sites": [["Na", "2a", 0.1294, 0, 0.2143], ["V", "2a", 0.3638, 0.0394, 0.7854], ["O", "2a", 0.2162, 0.0427, 0.5582], ["O", "2a", 0.4065, 0.5116, 0.8598], ["F", "2a", 0.1237, 0.9988, 0.8873], ["F", "2a", 0.3587, 0.4985, 0.2423]], "relaxed_in": "r²SCAN", "starting_structure": "a measured one from the Crystallography Open Database"}, "values": {"has_imaginary_modes": false, "highest_frequency_cm-1": 1095, "optical_frequencies_at_gamma_cm-1": [74, 105, 110, 125, 130, 137, 141, 179, 182, 205, 225, 231, 237, 237, 247, 275, 276, 303, 305, 307, 327, 378, 385, 413, 444, 492, 512, 552, 570, 583, 636, 1035, 1074], "highest_longitudinal_frequency_at_gamma_cm-1": 1093, "frequencies_at_zone_boundary_cm-1": {"q = (0, 0, 1/2)": [29, 35, 65, 80, 104, 122, 137, 138, 141, 143, 164, 181, 182, 227, 230, 238, 238, 250, 276, 278, 299, 307, 310, 340, 377, 395, 419, 448, 510, 515, 557, 569, 584, 646, 1071, 1093], "q = (1/2, 0, 0)": [48, 57, 72, 103, 103, 113, 129, 145, 148, 156, 195, 195, 204, 205, 209, 221, 236, 248, 289, 296, 299, 305, 306, 333, 377, 384, 412, 442, 504, 521, 570, 582, 625, 659, 1065, 1066], "q = (1/2, 0, 1/2)": [65, 69, 96, 104, 118, 121, 123, 145, 156, 158, 169, 178, 195, 206, 215, 215, 244, 247, 292, 294, 302, 305, 309, 336, 376, 381, 415, 443, 491, 522, 576, 597, 631, 645, 1036, 1082], "q = (0, 1/2, 0)": [73, 73, 84, 84, 94, 94, 135, 135, 189, 189, 208, 208, 219, 219, 240, 240, 257, 257, 269, 269, 338, 338, 382, 382, 418, 418, 428, 428, 506, 506, 556, 556, 859, 859, 1039, 1039], "q = (0, 1/2, 1/2)": [73, 73, 101, 101, 106, 106, 145, 145, 175, 175, 191, 191, 214, 214, 238, 238, 268, 268, 270, 270, 341, 341, 379, 379, 418, 418, 430, 430, 507, 507, 554, 554, 857, 857, 1040, 1040], "q = (1/2, 1/2, 0)": [85, 85, 104, 104, 121, 121, 134, 134, 157, 157, 181, 181, 216, 216, 241, 241, 263, 263, 275, 275, 340, 340, 377, 377, 411, 411, 423, 423, 522, 522, 566, 566, 856, 856, 1040, 1040], "q = (1/2, 1/2, 1/2)": [92, 92, 111, 111, 125, 125, 146, 146, 160, 160, 178, 178, 184, 184, 246, 246, 267, 267, 275, 275, 343, 343, 375, 375, 412, 412, 422, 422, 524, 524, 565, 565, 856, 856, 1040, 1040]}, "dispersion_cm-1": {"(ζ, 0, 0)": {"ζ = 0": [0, 0, 0, 74, 105, 110, 125, 130, 137, 141, 182, 204, 219, 225, 231, 237, 241, 260, 276, 277, 303, 305, 309, 328, 385, 394, 414, 444, 508, 512, 552, 583, 613, 657, 1058, 1074], "ζ = 1/4*": [26, 50, 67, 71, 102, 113, 129, 137, 144, 146, 185, 204, 213, 216, 223, 224, 234, 256, 284, 288, 302, 305, 308, 331, 382, 388, 413, 444, 505, 517, 561, 582, 619, 658, 1060, 1072], "ζ = 1/2": [48, 57, 72, 103, 103, 113, 129, 145, 148, 156, 195, 195, 204, 205, 209, 221, 236, 248, 289, 296, 299, 305, 306, 333, 377, 384, 412, 442, 504, 521, 570, 582, 625, 659, 1065, 1066]}, "(0, ζ, 0)": {"ζ = 0": [0, 0, 0, 75, 108, 110, 125, 136, 141, 146, 179, 183, 205, 225, 231, 237, 247, 253, 275, 277, 304, 307, 327, 354, 378, 385, 413, 458, 492, 516, 556, 570, 636, 891, 1035, 1074], "ζ = 1/4*": [68, 88, 89, 98, 112, 129, 136, 141, 142, 163, 180, 191, 212, 219, 229, 230, 252, 259, 277, 284, 330, 333, 346, 380, 395, 396, 419, 428, 474, 501, 546, 548, 775, 910, 1032, 1066], "ζ = 1/2": [73, 73, 84, 84, 94, 94, 135, 135, 189, 189, 208, 208, 219, 219, 240, 240, 257, 257, 269, 269, 338, 338, 382, 382, 418, 418, 428, 428, 506, 506, 556, 556, 859, 859, 1039, 1039]}, "(0, 0, ζ)": {"ζ = 0": [0, 0, 0, 74, 105, 110, 130, 132, 137, 141, 179, 182, 218, 225, 231, 237, 240, 254, 276, 278, 303, 305, 312, 328, 385, 393, 415, 444, 511, 512, 552, 571, 583, 647, 1074, 1093], "ζ = 1/4*": [21, 22, 57, 71, 107, 110, 128, 132, 140, 145, 179, 181, 196, 229, 230, 237, 240, 252, 276, 278, 301, 305, 311, 334, 381, 394, 417, 446, 510, 514, 554, 570, 583, 647, 1072, 1093], "ζ = 1/2": [29, 35, 65, 80, 104, 122, 137, 138, 141, 143, 164, 181, 182, 227, 230, 238, 238, 250, 276, 278, 299, 307, 310, 340, 377, 395, 419, 448, 510, 515, 557, 569, 584, 646, 1071, 1093]}}, "density_of_states": {"bin_width_cm-1": 100, "percent_of_modes": [9, 24, 22, 14, 11, 8, 1, 1, 3, 0, 6]}, "mean_frequency_cm-1": 341, "mean_frequency_by_element_cm-1": {"Na": 191, "V": 375, "O": 442, "F": 299}, "debye_temperature_of_the_mean_frequency_K": 655, "widest_gap_cm-1": 122, "branch_groups": [{"branches": 28, "range_cm-1": [0, 458], "kinetic_energy_percent": {"F": 34, "O": 30, "Na": 21, "V": 14}}, {"branches": 2, "range_cm-1": [472, 527], "kinetic_energy_percent": {"F": 53, "V": 32, "O": 14}}, {"branches": 4, "range_cm-1": [540, 910], "kinetic_energy_percent": {"O": 42, "F": 35, "V": 23}}, {"branches": 2, "range_cm-1": [1032, 1095], "kinetic_energy_percent": {"O": 76, "V": 24}}], "zero_point_energy_meV_per_atom": 63.5, "vibrational_free_energy_meV_per_atom": {"50 K": 63, "100 K": 61, "200 K": 51, "298 K": 32, "600 K": -63, "1000 K": -243}, "vibrational_entropy_J_per_K_mol_atoms": {"50 K": 1.6, "100 K": 5.9, "200 K": 14.8, "298 K": 22.0, "600 K": 37.1, "1000 K": 49.2}, "isochoric_heat_capacity_J_per_K_mol_atoms": {"50 K": 3.6, "100 K": 9.3, "200 K": 16.3, "298 K": 19.6, "600 K": 23.1, "1000 K": 24.2}, "isochoric_specific_heat_at_298_K_J_per_g_K": 0.816, "mean_on_site_force_constant_N_per_m": {"Na": 55, "V": 658, "O": 276, "F": 128}, "rms_displacement_along_one_axis_at_298_K_Å": {"Na": 0.122, "V": 0.087, "O": 0.122, "F": 0.118}, "rms_displacement_along_one_axis_at_0_K_Å": {"Na": 0.066, "V": 0.041, "O": 0.066, "F": 0.065}, "rms_displacement_by_axis_at_298_K_Å": {"Na": {"a": 0.131, "b": 0.11, "c": 0.123}, "V": {"a": 0.088, "b": 0.075, "c": 0.094}, "O": {"a": 0.134, "b": 0.118, "c": 0.115}, "F": {"a": 0.094, "b": 0.113, "c": 0.132}}}, "ground_state": {"method": "r²SCAN", "program": "dft", "energy_above_hull_meV_per_atom": 0, "magnetic_order": "none"}, "notes_on_the_results": {"notes": ["For the interpolation, each force constant, apart from the dipoles' part, which is summed by Ewald's method, is shared among its pair's periodic images, with weights that fall as the seventh power of their distance, and the shares are then adjusted to meet Born and Huang's conditions of rotational invariance and zero stress. That leaves the modes at the superlattice's own wavevectors as they were calculated.", "Calculated apart, the lowest mode is 36 cm⁻¹ at q = (0, 1/6, 0), where the interpolation gives 44.", "The zone's boundary is listed only where a wave doubles the cell. The softest mode there has 34% of its kinetic energy on V, 28% on F, 20% on O and 18% on Na, and moves the atoms mostly along b.", "The dispersion's lines are in the reciprocal axes of the conventional cell, and run from Γ up to the wave that doubles the primitive cell. A point with * is interpolated, which is least sure for the lowest branches, and can make a real mode imaginary, or an imaginary one real. At ζ = 0 the longitudinal modes have their shift for that direction. On a superlattice under 10 Å across, a low mode with * can be off by half or more, as one was in our test of HfVGe."]}, "run_times": {"this_property": ["r²SCAN single point, 38 runs (12 atoms): from 13 s to 20 s (both of those: 96 k-points) on 4 vCPUs (AMD EPYC), summing to 11 min.", "r²SCAN single point, 144 runs: from 9 s (24 atoms, 48 k-points) to 53 s (72 atoms, 20 k-points) on 16 vCPUs, summing to 36 min.", "r²SCAN DFPT permittivity and Born charges with their ground state (12 atoms, 60 k-points, further k-points of its own for the field's response): 14 s on 16 vCPUs (AMD EPYC).", "phonopy, phonon spectrum and thermal properties from given force constants (12 atoms): 4 s on 4 vCPUs (AMD EPYC).", "phonopy, phonon spectrum and thermal properties from given force constants (12 atoms): 32 s on 1 vCPU (Intel Xeon).", "phonopy, phonon density of states from given force constants (12 atoms): 11 s on 1 vCPU (Intel Xeon).", "phonopy, phonon dispersion from given force constants (12 atoms): 1 s on 1 vCPU (Intel Xeon).", "Together these used 10 vCPU-hours."]}}